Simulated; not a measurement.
{"property": "adsorption energy", "adsorbate": "V(NEtMe)4", "adsorbate_name": "tetrakis(ethylmethylamido)vanadium", "adsorbate_formula": "C12H32N4V", "surface": "bare Cu(111)", "series": ["Adsorption of compounds of V on bare Cu(111), changing the ligands", "Adsorption of the compounds M(NEtMe)4 on bare Cu(111), changing the central atom M", "Adsorption of V(NEtMe)4 on the metals, nitrides and oxides that meet in selective deposition, changing the surface"], "definition": "The energy of the slab with one adsorbate, less those of the relaxed clean slab and the free adsorbate, so that a negative one means binding. It has no zero-point, thermal or spin–orbit term.", "method": "Plane-wave PAW DFT, with a dipole correction and Gaussian smearing of 0.2 eV, extrapolated to none. r²SCAN+rVV10 relaxed the slabs at a cutoff of 570 eV with a shifted 2×2 mesh, and their energies are single points with a shifted 3×3 mesh. rev-vdW-DF2 and vdW-DF2 each relaxed the lowest structure and its references again, with no search of its own (so a looser form may be lower in it) and with the slab scaled to its own lattice, at 510 eV (570 for vdW-DF2). The free adsorbate is in a box, at Γ with 0.01 eV of smearing, relaxed from a conformer that the learned potential OrbMol chose. The DFT code's cutoffs are the middle of a smooth edge, and its single points have its search for lower electronic states. Its runs with the adsorbate are spin-polarised, with a free moment.", "slab": "The slab was cut from the bulk crystal, with 4 atomic layers. The lowest 2 are held at the bulk's places. Its pattern was then repeated in a wider cell. Its cell has 108 Cu, and one adsorbate on one side, which is 0.67 per nm².", "search": "The learned potential PET-MAD with D3 and another learned potential proposed poses from 240 starts and 48 further moves. DFT took a few steps in 10 trials, and went on to relax 4. The search was for the whole molecule, and didn't look for its reactions, whose products may lie much lower. Starts were put in contact, so a barrier may lie between the gas and a structure here.", "known_errors": "Against 16 measured energies of NH₃ and small organic molecules on Cu, Ag, Au and Pt, r²SCAN+rVV10 failed our check. It missed them by 0.22 eV on average (31% of their mean), always binding too strongly, and changes between like cases by 0.22 eV (42%). The other methods' errors in the energies were 11% in rev-vdW-DF2, 34% in vdW-DF2 and 55% in RPBE (4 cases). None of those adsorbates had V. Against the RPA on its own structures, on Cu, Ru, Mo and TiN, r²SCAN+rVV10 bound molecules more strongly by 0.42 eV on average (44%, in 38 cases), and atoms and radicals by 0.45 eV (12%, in 17). rev-vdW-DF2 did so by 21% and 13%. In 70 random cases, two searches that were at least as thorough as this one differed by over 0.05 eV in five (by up to 1.2 eV, or about 50%), and in a sixth only one of them found a minimum with the molecule whole. So a lower structure is missed in a few per cent or more. In 25 cases, 1.3 to 2 times the area moved the energy by 0.02 eV on average (1%), and 0.19 at most. On ten metallic faces two more held layers moved CO's and O's energies by 0.06 eV on average (2%), and by 0.13 at most.", "adsorption_energy_eV": {"r²SCAN+rVV10": -1.3, "rev-vdW-DF2": -1.17, "vdW-DF2": -0.86}, "agreement": "The 3 functionals agree on the sign. They span 0.44 eV, or 34% of r²SCAN+rVV10's value.", "log10_of_the_desorption_rate_per_s": {"about": "Only an estimate, which takes the binding energy for the barrier. Its prefactor of 1e16 per second is assumed, and could be off by two or three powers of ten. Each 0.1 eV of error in the energy is about another, and r²SCAN+rVV10 mostly binds too strongly, so the true rate is probably higher, and may lie outside the range. A reaction may come first.", "150 °C": {"r²SCAN+rVV10": 1, "range_over_the_functionals": [1, 6]}, "300 °C": {"r²SCAN+rVV10": 5, "range_over_the_functionals": [5, 8]}}, "in_r²SCAN+rVV10": {"geometry": {"about": "A bond here is a distance within 0.4 Å of the sum of two covalent radii, or 0.3 Å with H, and a partial one within about 0.7 Å.", "binding": "Its H is near enough to the surface's Cu for a long or partial bond.", "bonds_to_the_surface": {"adsorbate H (which had bonds to 1 C) to surface Cu": {"ang": [2.02], "bond_index_ICOBI": [0.04]}}, "height_of_its_lowest_C_over_the_outermost_Cu_ang": 3.13, "its_most_changed_bonds_free_and_adsorbed_ang": {"C–H": [[1.103, 1.129], [1.103, 1.129], [1.1, 1.115], [1.101, 1.114]], "C–N": [[1.454, 1.439], [1.453, 1.44], [1.449, 1.442], [1.449, 1.443]]}, "largest_move_in_the_slab_but_for_H_ang": {"Cu": 0.02}, "shortest_distance_to_its_periodic_images_ang": 4.58}, "parts_of_the_energy_eV": {"straining_the_slab": 0.0, "straining_the_adsorbate": 0.07, "between_its_periodic_images_without_the_slab": -0.02, "joining_the_two_in_those_shapes": -1.35}, "rVV10's_term_within_the_whole_eV": -0.81, "bader_charges_e": {"net_on_the_adsorbate's_atoms": 0.09, "at_its_closest_bonds_before_and_after": {"adsorbate H (which had bonds to 1 C)": [-0.03, -0.04], "surface Cu": [-0.03, 0.0]}}, "dipole_of_the_free_adsorbate_debye": 0.08, "work_function_clean_and_covered_eV": [4.94, 3.9], "d_band_centre_of_the_clean_site_from_the_fermi_level_eV": {"Cu": -2.6}, "moments_muB": {"free_adsorbate": 1.0, "clean_slab": 0.0, "slab_with_the_adsorbate": 0.96, "of_which_on_the_adsorbate_by_hirshfeld": 0.96}, "other_relaxed_structures": [{"binding": "1 of its N is bonded to 1 Cu of the surface. Within the adsorbate 1 V–H bond formed.", "closest_bonds": ["adsorbate N (which had bonds to 2 C and 1 V) to surface Cu, 2.13 Å"], "energy_from_the_same_zero_eV": -1.25}, {"binding": "1 of its N is bonded to 1 Cu of the surface.", "closest_bonds": ["adsorbate N (which had bonds to 2 C and 1 V) to surface Cu, 2.17 Å"], "energy_from_the_same_zero_eV": -1.25}], "structure": {"about": "In Å, from the slab's nearest atom, with z along the outward normal.", "cell_ang": [[13.081, 0.0, 0.0], [-6.541, 11.329, 0.0], [0.0, 0.0, 30.0]], "adsorbate": ["V 1.80 -1.49 4.83", "C -0.91 1.23 3.36", "C -0.06 -0.01 3.13", "N 1.21 -0.03 3.81", "C 2.12 1.00 3.38", "H -1.10 1.37 4.43", "H -0.43 2.13 2.97", "H -1.87 1.12 2.85", "H 0.13 -0.09 2.02", "H -0.62 -0.91 3.38", "H 3.09 0.89 3.88", "H 2.30 0.94 2.29", "H 1.74 2.01 3.58", "C 3.46 -2.18 8.18", "C 3.92 -1.64 6.82", "N 2.94 -0.81 6.14", "C 2.67 0.45 6.82", "H 4.22 -2.83 8.60", "H 2.53 -2.75 8.06", "H 3.28 -1.37 8.89", "H 4.84 -1.06 6.96", "H 4.16 -2.48 6.17", "H 2.01 1.07 6.21", "H 3.60 1.00 6.98", "H 2.20 0.31 7.80", "C -2.15 -2.28 5.49", "C -0.85 -1.69 6.04", "N 0.34 -2.38 5.58", "C 0.47 -3.72 6.11", "H -2.13 -2.30 4.40", "H -2.30 -3.30 5.84", "H -3.00 -1.69 5.81", "H -0.88 -1.70 7.14", "H -0.78 -0.64 5.74", "H 1.47 -4.12 5.91", "H -0.25 -4.42 5.66", "H 0.31 -3.74 7.20", "C 2.90 -5.18 3.36", "C 2.19 -3.85 3.15", "N 2.79 -2.72 3.81", "C 4.12 -2.42 3.36", "H 2.34 -5.98 2.88", "H 3.91 -5.18 2.93", "H 2.98 -5.41 4.43", "H 1.14 -3.93 3.44", "H 2.17 -3.65 2.04", "H 4.49 -1.50 3.84", "H 4.84 -3.22 3.57", "H 4.14 -2.25 2.26"], "nearest_atoms_of_the_slab": ["Cu 0.00 0.00 0.00", "Cu 2.18 -3.78 0.00", "Cu 4.37 -2.51 0.01", "Cu 2.19 1.27 0.00", "Cu -2.19 1.26 -0.01", "Cu 2.18 -6.30 -0.01", "Cu 4.37 -5.04 -0.01", "Cu 0.00 2.53 -0.01", "Cu 2.19 -1.26 -0.02", "Cu -0.01 -2.52 -0.02", "Cu 4.37 0.01 -0.01", "Cu -2.19 -1.26 -0.01", "Cu -0.01 -5.04 -0.01", "Cu 6.55 -1.26 0.00", "Cu 4.37 2.52 0.00", "Cu 6.55 -3.78 0.00", "Cu 2.19 3.78 0.00", "Cu 4.36 -7.55 -0.01"]}}, "as_the_other_functionals_relaxed_it": {"rev-vdW-DF2": {"lattice_longer_by_percent": 1.3, "distance_from_its_H_to_Cu_ang": 2.27}, "vdW-DF2": {"lattice_longer_by_percent": 5.4, "binding": "No atom of it is within bonding distance of the surface, and it has no ordinary hydrogen bond.", "distance_from_its_H_to_Cu_ang": 2.46}}, "orbital_levels_from_the_vacuum_eV": {"about": "An empty level within 1.2 eV of the vacuum is left out.", "r²SCAN+rVV10": {"free_adsorbate": {"highest_filled": -3.96, "lowest_empty": -1.52}}}, "runs_below": "They are those on the slab with its adsorbate, and any that ran out of memory. The references' had like inputs, and are left out with their warnings. The first steps were stopped after six on purpose, which the DFT code can call a failure.", "run_times": ["relaxations with a learned potential, and not DFT (157 atoms): 64 s on one shared H100.", "search for poses with the learned potential PET-MAD-S 1.6.0 and D3 (157 atoms): 2,769 s on 16 vCPUs (AMD EPYC).", "r²SCAN+rVV10 first steps from several poses in the DFT code, 3 runs (157 atoms): 3,220 to 5,007 s each on 16 vCPUs (AMD EPYC).", "r²SCAN+rVV10 relaxation, 3 runs (157 atoms): 1,574 to 3,537 s each on 16 vCPUs (AMD EPYC).", "r²SCAN+rVV10 single point, 5 runs (157 atoms): 569 to 1,545 s each on 32 vCPUs (AMD EPYC, Intel Xeon).", "rev-vdW-DF2 relaxation (157 atoms): 2,303 s on 16 vCPUs (AMD EPYC).", "rev-vdW-DF2 single point (157 atoms): 638 s on 32 vCPUs (AMD EPYC).", "run in the DFT code that needed more memory: 459 s on 16 vCPUs (AMD EPYC).", "vdW-DF2 relaxation (157 atoms): 1,176 s on 32 vCPUs (Intel Xeon).", "vdW-DF2 single point (157 atoms): 1,472 s on 60 vCPUs (Intel Xeon)."]}